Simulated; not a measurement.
{"formula": "Y5Ru3", "space_group": "I4/mcm", "property": "Bader charges", "method": {"name": "r²SCAN, with Bader's analysis of the density", "program": "our DFT code", "known_error": "In our tests on over 100 crystals, our DFT code's and VASP's mean charges of an element differed by 0.01 e in the median, and by about 0.3 e at most, in perchlorates, where our DFT code's match a calculation with all the electrons."}, "notes": ["Sites are numbered by element in the order of the structure's list, and are given only where an element's atoms differ by 0.05 e or more.", "A Bader charge is not an oxidation state: in a salt it's usually smaller, and in an alloy it also counts how the atoms share the space.", "Our own script averages the atoms' charges, and gives any maximum of the density on a bond between two like atoms of a non-metal or metalloid to those atoms.", "Electrons between the atoms, as in an electride, count as an atom's unless the density has a maximum there."], "caution": "The crystal's structure or ground state is in some doubt; see the notes after the results.", "values": {"mean_charges_e": {"Y": 1.38, "Ru": -2.3}, "charges_of_unlike_sites_e": {"Ru1": -2.84, "Ru2": -2.03}, "mean_basin_volumes_Å3": {"Y": 18.0, "Ru": 32.9}}, "structure": {"cell": {"a": 7.231, "c": 14.422}, "sites": [["Y", "4c", 0, 0, 0], ["Y", "16l", 0.1785, 0.6785, 0.1443], ["Ru", "4a", 0, 0, 0.25], ["Ru", "8h", 0.3809, 0.8809, 0]], "relaxed_in": "r²SCAN", "starting_structure": "a calculated one from the Open Quantum Materials Database"}, "ground_state": {"method": "r²SCAN", "program": "our DFT code", "energy_above_hull_meV_per_atom": 50, "magnetic_order": "none"}, "notes_on_the_results": {"notes": ["The remaining notes are on the crystal's structure and ground state.", "Another structure of this formula, one built by analogy with a form of Sc₅Ru₃, in space group P6_3/mcm, lies 14 meV per atom below the crystal."]}, "run_times": {"this_property": ["Our DFT code, r²SCAN single point with Bader charges (16 atoms, 245 k-points): 27 s on 4 vCPUs (AMD EPYC)."]}}